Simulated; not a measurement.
{"formula": "La2S3", "space_group": "Pnma", "property": "sound speeds, the Debye temperature, and rough estimates of the thermal conductivity", "method": {"name": "Christoffel's equation for sound, starting from the crystal as relaxed in SCAN", "program": "VASP 6.6.1", "run_in": "SCAN", "by_quantity": ["Debye temperature, longitudinal speed of sound, transverse speed of sound: SCAN, from the elastic constants"], "in_general": "The elastic constants, from strained cells in the ground state's own method, give the speeds and the Debye temperature. Cahill's model gives the conductivity of a glass, and Slack's formula a rough one for the crystal, with no scattering calculated and the anharmonicity guessed from Poisson's ratio. In our test on 51 measured crystals, with r²SCAN's elastic constants, Slack's was typically off by a factor of 2.6, either way. The ground state's own program gives the stresses. Our own scripts fit the elastic constants to them, and apply the published formulas."}, "structure": {"cell": {"a": 7.612, "b": 4.154, "c": 15.909}, "sites": [["La", "4c", 0.1474, 0.25, 0.2045], ["La", "4c", 0.2641, 0.25, 0.9557], ["S", "4c", 0.0118, 0.25, 0.3907], ["S", "4c", 0.1453, 0.25, 0.7803], ["S", "4c", 0.3711, 0.25, 0.567]], "relaxed_in": "SCAN", "starting_structure": "a measured one from the Crystallography Open Database"}, "values": {"longitudinal_sound_speed_of_a_polycrystal_in_km/s": 4.98, "shear_sound_speed_of_a_polycrystal_in_km/s": 2.72, "Debye_mean_of_the_sound_speeds_in_km/s": 3.02, "highest_sound_speed_in_any_direction_in_km/s": 5.41, "lowest_sound_speed_in_any_direction_in_km/s": 2.37, "acoustic_impedance_of_a_polycrystal_in_MRayl": 24.6, "Debye_temperature_from_the_elastic_constants_in_K": 307, "least_lattice_thermal_conductivity_at_300_K_by_Cahill's_model_in_W/(m_K)": 0.63, "lattice_thermal_conductivity_at_300_K_by_Slack's_formula_in_W/(m_K)": 3.1}, "notes_on_the_results": {"notes": ["Sound, from the elastic constants by VASP's SCAN: in a polycrystal 4.98 km/s lengthwise and 2.72 in shear, from a bulk modulus of 73.8 GPa, a shear modulus of 36.5 GPa and a density of 4.94 g/cm³. Its acoustic impedance is 24.6 MRayl.", "The three waves' speeds in km/s are 4.51, 2.95 and 2.71 along a; 5.41, 2.95 and 2.80 along b; 4.81, 2.80 and 2.71 along c. Over all directions they range from 2.37 to 5.41.", "Debye temperature: 307 K, from a mean speed of 3.02 km/s, which is over the single crystal's directions and weights the slowest waves most.", "Cahill's model gives 0.63 W/(m K) at 300 K for the conductivity that its lattice would have as a glass, which is roughly the least that it could have.", "Slack's formula gives 3.1 W/(m K) at 300 K, for 20 atoms in the primitive cell and a Grüneisen parameter of 1.70, which is only guessed from Poisson's ratio, 0.29. No scattering of phonons was calculated."]}, "run_times": {"this_calculation": ["The learned potential PET-OMat, finite-difference Hessian to precondition DFT's relaxation, 7 runs (20 atoms): 9 to 12 s each on 4 vCPUs, summing to 66 s.", "VASP, SCAN relaxation in a fixed cell for the elastic constants, 7 runs (20 atoms, 48 k-points): from 17 min (5 steps) to 52 min (15 steps) on 16 vCPUs, summing to 3.2 h.", "Together these used 51 vCPU-hours."]}}